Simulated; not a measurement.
{"formula": "Ag4Br5Cl2", "space_group": "P-1", "property": "Bader charges", "method": {"name": "r²SCAN+rVV10, with Bader's analysis of the density", "program": "our DFT code", "known_error": "In our tests on over 100 crystals, our DFT code's and VASP's mean charges of an element differed by 0.01 e in the median, and by about 0.3 e at most, in perchlorates, where our DFT code's match a calculation with all the electrons."}, "notes": ["Sites are numbered by element in the order of the structure's list, and are given only where an element's atoms differ by 0.05 e or more.", "A Bader charge is not an oxidation state: in a salt it's usually smaller, and in an alloy it also counts how the atoms share the space.", "Our own script averages the atoms' charges, and gives any maximum of the density on a bond between two like atoms of a non-metal or metalloid to those atoms.", "Electrons between the atoms, as in an electride, count as an atom's unless the density has a maximum there."], "caution": "The crystal's structure or ground state is in some doubt; see the notes after the results.", "values": {"mean_charges_e": {"Ag": 0.67, "Br": -0.35, "Cl": -0.45}, "charges_of_unlike_sites_e": {"Br1": -0.42, "Br2": -0.32, "Br3": -0.36}, "mean_basin_volumes_Å3": {"Ag": 19.0, "Br": 34.6, "Cl": 22.6}}, "structure": {"cell": {"a": 4.26, "b": 8.1, "c": 9.197, "alpha": 76.96, "beta": 94.95, "gamma": 76.17}, "sites": [["Ag", "2i", -0.0133, 0.3263, 0.3736], ["Ag", "2i", 0.3879, 0.9936, 0.7927], ["Br", "1a", 0, 0, 0], ["Br", "2i", 0.2122, 0.334, 0.6562], ["Br", "2i", 0.523, 0.6493, 0.8285], ["Cl", "2i", 0.203, 0.0069, 0.3772]], "relaxed_in": "r²SCAN+rVV10", "starting_structure": "a calculated one from the Alexandria database"}, "ground_state": {"method": "r²SCAN+rVV10", "program": "our DFT code", "energy_above_hull_meV_per_atom": 75, "magnetic_order": "none"}, "notes_on_the_results": {"notes": ["The remaining notes are on the crystal's structure and ground state.", "The crystal's relaxation moved far from the starting structure.", "By the formula's charges, there are holes on its Ag or its anions, which r²SCAN+rVV10 may spread too far. So the real crystal may have moments or a gap, as most other salts with such holes do in our calculations."]}, "run_times": {"this_property": ["Our DFT code, r²SCAN+rVV10 single point with Bader charges (11 atoms, 336 k-points): 34 s on 16 vCPUs (Intel Xeon)."]}}